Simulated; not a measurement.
{"formula": "Pd5PtCu2", "space_group": "Pbam", "property": "optical response and colour of a metal", "method": {"name": "r²SCAN", "program": "dft", "known_error": "In our tests on 21 metals, its reflectance near 633 nm missed the measured one by 4 percentage points in the median, but by 19 to 28 in copper, TiN and AuAl₂, and in an earlier test by 38 in VN."}, "notes": ["The spectrum is that of independent particles, without local fields or spin–orbit coupling. The free electrons' damping isn't calculated, but taken as 0.1 eV. The transitions between bands are smeared by 0.1 eV, and their lifetimes, which would smooth peaks and dips, are left out.", "A reflectance is a flat surface's at normal incidence, and the colour is that of its mirror reflection in daylight. They and ε are means over polarisations. The film is free-standing and has that mean ε, and the sunlight is AM1.5G. The sphere is far smaller than the wavelength, and a value for a range is a mean over photon energy.", "r²SCAN puts the filled d bands of Cu too high, so any transitions from them begin too low, in a true metal by some tenths of an eV.", "The lowest plasmon is taken as the first energy at which ε₁ rises through zero with an ε₂ under 2, or under 5 if that zero is sharp."], "values": {"unscreened_plasma_energy_of_free_electrons_eV": 5.67, "least_unscreened_plasma_energy_over_polarisations_eV": 5.51, "polarisation_of_plasmon_and_onset": "none, as they are those of the mean ε", "lowest_plasmon_eV": null, "interband_onset_eV": null, "reflectance_percent": {"450 nm": 65, "550 nm": 69, "633 nm": 71, "650 nm": 72}, "permittivity_at_633_nm": {"ε1": -15, "ε2": 19}, "interband_ε2": {"0.5 eV": 88, "0.75 eV": 51, "1 eV": 34, "1.25 eV": 30, "1.5 eV": 26, "2 eV": 18, "3 eV": 9.9, "5 eV": 4.8}, "plasmonic_quality_−ε1/ε2_at_633_nm": 0.8, "colour_CIELAB": {"L*": 86, "a*": 0, "b*": 3, "C*": 3}, "sunlight_absorbed_by_an_opaque_piece_percent": 26, "daylight_through_a_10_nm_film_percent": 22, "width_of_hyperbolic_range_eV": 0.0, "absorption_of_a_small_sphere_in_water_um2_per_um3": {"400 to 700 nm": 15, "700 to 1350 nm": 3.2}, "mean_interband_ε2_from_800_to_2500_nm": 42}, "structure": {"cell": {"a": 5.429, "b": 10.849, "c": 3.848}, "sites": [["Pd", "2a", 0, 0, 0], ["Pd", "4g", 0.0048, 0.2503, 0], ["Pd", "4h", 0.2471, 0.6247, 0.5], ["Pt", "2c", 0, 0.5, 0], ["Cu", "4h", 0.2482, 0.8753, 0.5]], "relaxed_in": "r²SCAN", "starting_structure": "a calculated one from the Alexandria database"}, "ground_state": {"method": "r²SCAN", "program": "dft", "energy_above_hull_meV_per_atom": 2, "magnetic_order": "none"}, "notes_on_the_results": {"notes": ["The free electrons' plasma energy is 5.67 eV (5.8 along a, 5.7 along b and 5.5 along c). The mean ε₁ first rises through zero at 7.48 eV, but with an ε₂ of 2.3 that is too damped to count as a plasmon. With such a loss a zero counts only if its width is under a fifth of its energy, and this one's width is 5.78 eV. The mean ε has no plasmon up to 24 eV.", "The mean ε₂ of the transitions between bands is already over 1 at 0.3 eV, the lowest energy that is looked at, so no onset is given.", "The absorption of a small sphere of it in water has no strong, clear peak between 0.5 and 5 eV, but rises to 98 μm² per μm³ by 5 eV. The sphere's plasmon needs ε₁ near −3.5 and a small ε₂."]}, "run_times": {"this_property": ["r²SCAN single point with independent-particle optics (16 atoms, 252 k-points, 126-point k-mesh for the optics, 280 bands, k·p interpolation between the k-points): 5.9 min on 4 vCPUs (Intel Xeon)."]}}